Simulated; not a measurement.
{"formula": "Li3GaAl2O6", "space_group": "C2/m", "property": "electric field gradients and quadrupole couplings", "method": {"name": "r²SCAN", "program": "dft", "known_error": "In our tests on 74 crystals, 83 quadrupole couplings of various elements lay typically 10% from the measured ones, and within 25% four times in five, though small ones can be far off."}, "notes": ["The gradients are for atoms at rest. Vzz is the tensor's principal value of largest size. A coupling is the size of eQVzz/h, for the isotope's tabulated quadrupole moment Q (Stone, IAEA, INDC(NDS)-0833, 2021). A site's number counts its element's sites in the structure's order.", "The remaining notes are on the crystal's structure and ground state.", "The gap in r²SCAN is typically 20 to 30% too narrow, by our tests."], "caution": "Some of these results are doubtful; see the notes after them.", "structure": {"cell": {"a": 4.911, "b": 8.507, "c": 5.025, "beta": 109.02}, "sites": [["Li", "2a", 0, 0, 0], ["Li", "4g", 0, 0.3322, 0], ["Ga", "2d", 0, 0.5, 0.5], ["Al", "4h", 0, 0.1667, 0.5], ["O", "4i", 0.2293, 0, 0.719], ["O", "8j", 0.2444, 0.3283, 0.7179]], "relaxed_in": "r²SCAN", "starting_structure": "a calculated one from the Alexandria database"}, "values": {"sites": {"Li1": {"Vzz_1e21_V_per_m2": 0.049, "asymmetry": 0.72, "isotope": "7Li", "quadrupole_coupling_size_MHz": 0.048, "highest_NQR_line_MHz": 0.026}, "Li2": {"Vzz_1e21_V_per_m2": 0.032, "asymmetry": 0.2, "isotope": "7Li", "quadrupole_coupling_size_MHz": 0.031, "highest_NQR_line_MHz": 0.016}, "Ga": {"Vzz_1e21_V_per_m2": 2.21, "asymmetry": 0.1, "isotope": "69Ga", "quadrupole_coupling_size_MHz": 9.13, "highest_NQR_line_MHz": 4.57}, "Al": {"Vzz_1e21_V_per_m2": 0.5, "asymmetry": 0.07, "Vzz_axis": "at 56° to its shortest bond (to O)", "isotope": "27Al", "quadrupole_coupling_size_MHz": 1.77, "highest_NQR_line_MHz": 0.53}, "O1": {"Vzz_1e21_V_per_m2": 1.93, "asymmetry": 0.93, "isotope": "17O", "quadrupole_coupling_size_MHz": 1.19, "highest_NQR_line_MHz": 0.319}, "O2": {"Vzz_1e21_V_per_m2": 2.03, "asymmetry": 0.99, "isotope": "17O", "quadrupole_coupling_size_MHz": 1.26, "highest_NQR_line_MHz": 0.333}}}, "ground_state": {"method": "r²SCAN", "program": "dft", "energy_above_hull_meV_per_atom": 21, "magnetic_order": "none"}, "notes_on_the_results": {"notes": ["By Löwdin's projections, Al's p orbital along the axis of Vzz holds 0.46 electrons, and the two across it 0.43 each on average. These counts move charge from anions to cations, so they compare only between sites with like neighbours, and to about 0.03 electron. In our tests an imbalance of under 0.2 electron followed the gradient poorly.", "Where the asymmetry is near 1, Vzz's sign and axis say little."]}, "run_times": {"this_property": ["r²SCAN single point with electric field gradients (12 atoms, 448 k-points): 17 s on 4 vCPUs (Intel Xeon).", "r²SCAN single point (12 atoms, 448 k-points): 23 s on 4 vCPUs (Intel Xeon).", "Together these used 2.7 vCPU-minutes."]}}